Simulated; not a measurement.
{"formula": "CuPt2S4", "space_group": "P2/m", "property": "point defect", "of": {"defect": "Se on S's site", "site": ["S", "2n", 0.2366, 0.5, 0.783]}, "method": {"name": "r²SCAN supercell at one k-point, searched from several starting structures in PBEsol, corrected for its size, and set against HSE06's band edges", "program": "VASP 6.6.1, with our DFT code for the band edges and the permittivity, and pydefect 0.10.1 for the correction", "known_error": "This sort of defect wasn't checked systematically, but donors' levels deeper than 0.1 eV were 0.4 eV from measured ones on average, and anion vacancies' 0.6 eV; formation energies were 0.5 eV off for Schottky and Frenkel pairs, nearly all in halides, and a like calculation of neutral oxygen vacancies was 0.8 eV off."}, "notes": ["An electron that might trap itself beside it wasn't sought. Only the nearest neighbours are listed, so longer bonds may be left out.", "The remaining notes are on the crystal's structure and ground state.", "r²SCAN puts Cu's and Ag's filled d levels too high, so such a compound's gap is typically 0.6 to 1.1 eV too narrow, and can close."], "structure": {"cell": {"a": 6.23, "b": 6.931, "c": 6.417, "beta": 115.22}, "sites": [["Cu", "2m", 0.1612, 0, 0.3577], ["Pt", "1b", 0, 0.5, 0], ["Pt", "1h", 0.5, 0.5, 0.5], ["Pt", "2j", 0.5, 0.2484, 0], ["S", "2m", 0.2468, 0, 0.755], ["S", "2n", 0.2366, 0.5, 0.783], ["S", "4o", 0.2834, 0.2676, 0.2308]], "relaxed_in": "r²SCAN", "starting_structure": "a calculated one from the Materials Project"}, "values": {"host_band_gap_eV": 0.9, "stable_charges": [0], "transition_levels": [], "formation_energy_with_fermi_level_at_valence_band_top_eV": {"0": 0.02}, "formation_energy_with_fermi_level_in_mid_gap_eV": 0.02, "growth_for_these_energies": {"favours_the_defect": "most", "chemical_potentials_from_elements_at_0_K_eV": {"Se": -0.3, "S": -0.31}, "in_equilibrium_with": ["solid PtS from the Materials Project", "solid CuS from our own calculations", "solid PtSe₂ from the Materials Project"]}}, "ground_state": {"method": "r²SCAN", "program": "our DFT code", "energy_above_hull_meV_per_atom": 0, "magnetic_order": "none"}, "notes_on_the_results": {"notes": ["Charges from +2 to −2 were calculated, in a supercell of 56 atoms whose images lie 9.7 Å apart. There, at one mean-value k-point, away from Γ, VASP relaxed 17 defect structures with PBEsol, and then, with r²SCAN, the best at each charge that the defect held. A relaxation stops, often at its first step in the second functional, once it is predicted to gain under 4 meV more in the first or 8 meV in the second, and that gain is counted. One that runs out of steps may have up to 50 meV left. The size correction (after Kumagai and Oba) uses a static permittivity of 14 to 25 by axis. Of three sites it is on the one that is lowest at a charge of 0, by 0.06 and 0.21 eV in PBEsol. Its other charges were started only there, and on another site its levels may differ.", "Aligned by the mean electrostatic potential, HSE06's valence-band top lies 0.53 eV below r²SCAN's, and its conduction-band bottom 0.11 eV above r²SCAN's, whose gap is 0.26 eV with the supercell's settings. These values leave out spin–orbit coupling, which widens the ground state's gap by 0.07 eV. Unless it is said below, a deep level stays put while those edges move, so its depth changes by that edge's shift.", "The defect is neutral at every Fermi level, with no level in the gap.", "At a charge of 0, it has 4 Pt at 2.49 to 2.84 Å, where S had 4 Pt at 2.39 to 2.92 Å."]}, "run_times": {"this_property": ["Our DFT code, r²SCAN single point (14 atoms, 40 k-points): 9 s on 4 vCPUs (AMD EPYC).", "Our DFT code, HSE06 single point with band energies (14 atoms, 72 k-points, bands at 6 k-points): 4.0 min on 16 vCPUs (AMD EPYC).", "Our DFT code, HSE06 single point (14 atoms, 72 k-points): 3.0 min on 16 vCPUs (AMD EPYC).", "Our DFT code, r²SCAN single point with band energies (14 atoms, 90 k-points, bands at 4 k-points): 18 s on 4 vCPUs (AMD EPYC).", "Our DFT code, r²SCAN DFPT Γ-point phonons, permittivity and Born charges with their ground state (14 atoms, 168 k-points, further k-points of its own for the field's response): 4.8 min on 16 vCPUs (AMD EPYC).", "pydefect, finite-size charge corrections, 12 runs: 2 to 3 s each on 4 vCPUs, summing to 26 s.", "Its runs, timed or not, include those on the perfect crystal, and any on an element, but not those behind its hull of competing phases."]}}